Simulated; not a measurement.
{"formula": "Li2BaSiSe4", "space_group": "I-42m", "property": "effective masses", "method": {"name": "r²SCAN+rVV10 without spin–orbit coupling or phonons, as the bare bands' conductivity masses, averaged over each edge's carriers at 300 K", "program": "The DFT code and BoltzTraP2 26.3.1", "known_error": "In our tests against HSE06 with spin–orbit coupling, r²SCAN's mean masses were 8% off for the electrons of 12 semiconductors and 13% off for the holes of nine, which were mostly too light."}, "notes": ["A carrier's mass is the harmonic mean over directions.", "The distance to the next band is the least at one k-point, among the states within 0.1 eV of the edge.", "Coordinates of k are in the reciprocal axes of the conventional cell.", "The remaining notes are on the crystal's structure and ground state.", "The gap in r²SCAN+rVV10 is typically 20 to 30% too narrow, by our tests."], "values": {"electron_mass_mₑ": 0.41, "electron_masses_by_direction_mₑ": {"in the ab plane": 0.44, "along c": 0.35}, "electron_density_of_states_mass_mₑ": 0.4, "effective_density_of_conduction_states_at_300_K_per_cm3": 6.4e+18, "conduction_bottom_at": "zone-boundary point k = (0, 0, 1)", "distance_to_the_next_conduction_band_eV": 1.67, "hole_mass_mₑ": 0.79, "hole_masses_by_direction_mₑ": {"in the ab plane": 0.7, "along c": 1.1}, "hole_density_of_states_mass_mₑ": 0.76, "effective_density_of_valence_states_at_300_K_per_cm3": 1.7e+19, "valence_top_at": "zone-boundary point k = (0, 0, 1)", "distance_to_the_next_valence_band_eV": 0.39}, "structure": {"cell": {"a": 6.92, "c": 8.296}, "sites": [["Li", "4d", 0, 0.5, 0.25], ["Ba", "2a", 0, 0, 0], ["Si", "2b", 0, 0, 0.5], ["Se", "8i", 0.1905, 0.1905, 0.3426]], "relaxed_in": "r²SCAN+rVV10", "starting_structure": "a calculated one, made by putting other elements into a structure from the Materials Project or the Crystallography Open Database and relaxing it with the learned potential PET-OMat"}, "ground_state": {"method": "r²SCAN+rVV10", "program": "dft", "energy_above_hull_meV_per_atom": 0, "magnetic_order": "none"}, "run_times": {"this_property": ["r²SCAN+rVV10 single point with band energies, 4 runs (8 atoms, 75 k-points): from 7 s (bands at 23 k-points) to 12 s (bands at 84 k-points) on 4 vCPUs (AMD EPYC), summing to 36 s.", "r²SCAN+rVV10 single point with band energies, 2 runs (8 atoms, 75 k-points, bands at 320 k-points): 10 to 14 s each on 16 vCPUs (AMD EPYC).", "BoltzTraP2, band interpolation and Boltzmann transport (8 atoms, 4 bands, 188 irreducible k-points): 10 s on 4 vCPUs (Intel Xeon).", "Together these used 9.5 vCPU-minutes."]}}